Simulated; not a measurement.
{"formula": "AgBiMoO5", "space_group": "C2/c", "property": "band gap under pressure", "method": {"name": "r²SCAN, from cells of slightly less and more volume with the shape and atoms relaxed, at 0 K", "program": "dft", "known_error": "In our tests of r²SCAN on nine mostly stiff crystals without moments, the gap's dE/d ln V was on average 1.0 eV from the measured one and its dE/dP 7 meV per GPa, though a soft crystal's error per GPa can be many times that."}, "notes": ["The slopes leave out spin–orbit coupling, which can change them.", "The remaining notes are on the crystal's structure and ground state.", "r²SCAN puts Cu's and Ag's filled d levels too high, so such a compound's gap is typically 0.8 to 1.5 eV too narrow, and can close."], "caution": "Some of these results are doubtful; see the notes after them.", "values": {"gap_slope_with_pressure_meV_per_GPa": null, "gap_slope_with_log_volume_eV": null, "least_direct_gap_slope_with_log_volume_eV": null, "hydrostatic_bulk_modulus_GPa": null}, "structure": {"cell": {"a": 8.715, "b": 9.2, "c": 8.541, "beta": 118.55}, "sites": [["Ag", "4e", 0, 0.3027, 0.25], ["Bi", "4a", 0, 0, 0], ["Mo", "4e", 0, 0.6359, 0.25], ["O", "4e", 0, 0.0729, 0.25], ["O", "8f", 0.013, 0.2515, 0.5897], ["O", "8f", 0.187, 0.4785, 0.8541]], "relaxed_in": "r²SCAN", "starting_structure": "a calculated one from the Alexandria database"}, "ground_state": {"method": "r²SCAN", "program": "dft", "energy_above_hull_meV_per_atom": 148, "band_gap_eV": 0.92, "band_gap_with_spin_orbit_eV": 0.82, "magnetic_order": "none"}, "notes_on_the_results": {"notes": ["Under pressure the structure rearranges, with atoms moving by up to 0.20 Å, so the numbers that follow may be far off, and don't count as results. With 2% less and more volume (steps of 0.02 in ln V), and the shape and atoms relaxed, the pressure changes by +0.33 and −1.53 GPa, which is a bulk modulus of 46.7 GPa. Each 1% of volume changes a by 1.21%, b by 0.06% and c by 0.47%, and the angles too. The r²SCAN gap changes by −52 meV when squeezed and by +152 meV when stretched. Those make no single slope. The squeezed side alone gives a dE/d ln V of 2.59 eV and the stretched side 7.62, and neither counts as a result. The least direct gap changes by −71 meV when squeezed and by +151 meV when stretched. Those make no single slope. The squeezed side alone gives a dE/d ln V of 3.55 eV and the stretched side 7.57, and neither counts as a result.", "A small strain leads to a lower energy, so the structure may be unstable, and these results are for it with its symmetry kept."]}, "run_times": {"this_property": ["r²SCAN relaxation in a fixed cell, 9 runs (16 atoms, 144 k-points): from 16 s to 34 s (both of those: 5 steps) on 16 vCPUs, summing to 3.5 min.", "r²SCAN single point with band energies, 2 runs (16 atoms, 100 k-points, bands at 40 k-points): 8 to 11 s each on 16 vCPUs (AMD EPYC).", "r²SCAN single point with band energies (16 atoms, 32 k-points, bands at 35 k-points): 19 s on 4 vCPUs (AMD EPYC).", "Together these used 62 vCPU-minutes."]}}